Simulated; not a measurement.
{"material": "P6₃/mmc Re(0001) on P2₁/c Pd₇Se₂(100)", "family": "joints between two conductors", "design": {"substrate": "Pd7Se2", "film": "Re", "fit": 1}, "method": "One abrupt interface between two stoichiometric slabs in vacuum, at 0 K, with the film strained to the substrate. Indices are on the axes of each space group's standard setting. Each crystal was relaxed beforehand in r²SCAN+rVV10 in VASP. The learned potential PET-MAD ranked its faces and endings, and with D3 chose the arrangement, and but for magnetic metals and some other magnets set the film's thinning and inner displacements and each slab's far face, which DFT holds as they are. r²SCAN+rVV10 in our DFT code (PAW, 480 eV, dipole correction) relaxed up to 6 Å on each side of the interface, and the same atoms of each slab alone, for up to three pairs of endings. The values are those of the pair with the highest work of separation less the cost of its two cuts, which is the potential's less what the bare slabs gain in DFT.", "check_against_measurements": {"summary": "The works were compared with published values for 30 pairs. The 6 pairs of solid elements, whose values rest on estimated surface energies, were 0.27 J/m² off (root mean square), but the 24 of a metal on a carbide, nitride or boride, mostly measured as liquid drops and then raised by 28% (the median by which the solid metals' calculated surface energies exceed their liquids' measured surface tensions), were 1.3 J/m² too high on average, and their differences hardly beat predicting none (1.15 against 1.26 J/m²). The work functions of 41 faces, nearly all of elements, were 0.31 eV off, and 0.11 eV too low on average. Works between other compounds, and the distance, are unchecked. About a fifth of the library was added after this comparison: most of its magnets, ordered alloys and semimetals, every crystal of over 24 atoms, and those with Pr, Nd or a noble gas.", "properties": {"work of separation": {"bar": "missed, with an error in a change of 1.18 J/m², against a bar of 0.45 and 1.44 for predicting no change", "least_change_taken_as_resolved": "1.45 J/m²"}, "contact potential": {"bar": "missed, with an error in a change of 0.41 eV, against a bar of 0.30 and 0.82 for predicting no change", "least_change_taken_as_resolved": "0.45 eV"}}}, "warnings": ["Nothing tests how far the two crystals would react in time, or whether this interface could be grown. Other faces, endings or oxygen contents can give very different values."], "caution": "Some of these results are doubtful; see the notes after them.", "substrate": {"formula": "Pd7Se2", "space_group": "P2_1/c", "lattice_lengths_A": [5.568, 5.364, 9.458], "face": "(100)", "cells_in_the_ending": 1, "outer_planes_before_relaxing": "Pd₂, Pd₂ at 0.3 Å, Pd₂Se₂ at 1.4 Å, Pd₂ at 2.5 Å", "on_the_relaxed_bare_face": "each element's outermost atom lies at a depth of 0.0 Å for Se and 0.5 Å for Pd", "bare_work_function_eV": 5.12}, "film": {"formula": "Re", "space_group": "P6_3/mmc", "lattice_lengths_A": [2.751, 2.751, 4.448], "face": "(0001)", "cells_in_the_ending": 1, "outer_planes_before_relaxing": "Re, Re at 2.2 Å", "note": "The lattice lengths are the unstrained crystal's, and the bare levels the strained film's.", "bare_work_function_eV": 5.18}, "fit": "8 cells of Re(0001) on 1 of Pd₇Se₂(100), with [11-20] along [010], in 50.7 Å² and 102 atoms; the film is strained by −0.8% and −2.5% in the plane and +1.0% along its normal", "values": {"work_of_separation_J_per_m2": 3.36, "shortest_distance_across_A": 2.61, "contact_potential_eV": 0.06}, "standard_errors": {}, "definitions": {"work_of_separation_J_per_m2": "The energy to part the interface into two relaxed slabs, with the film still strained.", "shortest_distance_across_A": "The shortest distance between an atom of the substrate and one of the film.", "contact_potential_eV": "The film's work function less the substrate's, on the bare faces that join."}, "search": ["the learned potential PET-MAD, with D3's dispersion, relaxed 48 placings of 3 pairs of endings, and has a work of separation of 3.76 J/m² for this one", "Pd₇Se₂ ends, before relaxing and in one cell of its face, in Pd₂, Pd₂ at 0.3 Å, Pd₂Se₂ at 1.4 Å, Pd₂ at 2.5 Å", "Re ends, before relaxing and in one cell of its face, in Re, Re at 2.2 Å"], "other_endings": ["in the same DFT with Pd₇Se₂ ending in Pd₂Se₂, Pd₂ at 1.2 Å, Pd₂ at 1.6 Å, Pd₂ at 2.0 Å, which ranks 0.21 J/m² behind: contact potential +0.20 eV and work of separation 3.09 J/m², with a bare work function of 4.98 eV for Pd₇Se₂ and Re–Se nearest across (its joined cell's furthest atom, of Se, moved 1.28 Å; less sure, for a rearranged joined cell and a slab that may have changed form)", "in the same DFT with Pd₇Se₂ ending in Pd₂, Pd₂Se₂ at 1.0 Å, Pd₂ at 2.2 Å, Pd₂ at 2.6 Å, which ranks 0.40 J/m² behind: contact potential +0.32 eV and work of separation 3.07 J/m², with a bare work function of 4.86 eV for Pd₇Se₂ and Re–Se nearest across (its joined cell's furthest atom, of Pd, moved 1.05 Å)"], "bonding": "shortest distance across 2.61 Å (Re–Pd, the film's atom first); contacts within 1.17 times their covalent radii and 0.7 Å of both atoms' shortest: Re–Pd 39.4 per nm² at 2.61–3.29 Å", "structure": {"cell_A": [[5.364, 0.0, 0.0], [0.0, 9.458, 0.0], [0.0, 0.0, 43.2]], "symbols": "Pd Pd Se Se Pd Pd Pd Pd Pd Pd Se Se Pd Pd Pd Pd Pd Pd Pd Pd Se Se Pd Pd Pd Pd Pd Pd Se Se Pd Pd Pd Pd Pd Pd Pd Pd Se Se Pd Pd Pd Pd Pd Pd Se Se Pd Pd Pd Pd Pd Pd Re Re Re Re Re Re Re Re Re Re Re Re Re Re Re Re Re Re Re Re Re Re Re Re Re Re Re Re Re Re Re Re Re Re Re Re Re Re Re Re Re Re Re Re Re Re Re Re", "substrate_atoms": 54, "positions_from_the_learned_potential_A": [[2.52, 0.63, 7.71], [0.16, 5.34, 7.7], [4.1, 7.28, 7.4], [3.96, 2.56, 7.4], [1.85, 3.12, 8.6], [0.84, 7.84, 8.6], [2.71, 5.78, 8.82], [5.34, 1.05, 8.82], [3.53, 8.4, 9.5], [4.52, 3.67, 9.51], [1.28, 4.6, 10.45], [1.4, 9.32, 10.45], [3.18, 1.56, 10.59], [4.86, 6.3, 10.59], [0.58, 2.26, 11.59], [2.1, 6.99, 11.59], [4.84, 8.91, 11.94], [3.21, 4.18, 11.94], [2.25, 0.12, 12.86], [0.43, 4.85, 12.86], [4.14, 6.69, 12.97], [3.91, 1.96, 12.97], [1.84, 2.7, 14.09], [0.84, 7.43, 14.09], [2.68, 5.44, 14.5], [0.0, 0.72, 14.5], [3.52, 8.18, 14.9], [4.52, 3.46, 14.9], [1.22, 4.2, 16.02], [1.46, 8.93, 16.02], [3.11, 1.31, 16.13], [4.93, 6.04, 16.13], [0.53, 1.96, 17.1], [2.15, 6.69, 17.1], [4.83, 8.57, 17.45], [3.21, 3.84, 17.45], [2.23, 9.25, 18.44], [0.46, 4.51, 18.44], [4.21, 6.44, 18.47], [3.83, 1.73, 18.49], [1.82, 2.39, 19.8], [0.88, 7.12, 19.78], [2.86, 5.08, 19.94], [5.2, 0.37, 19.94], [3.56, 7.71, 20.5], [4.5, 2.98, 20.53], [0.73, 4.68, 21.04], [1.93, 9.37, 21.06], [3.64, 1.15, 22.39], [4.39, 5.87, 22.39], [0.88, 1.73, 22.47], [1.79, 6.49, 22.47], [5.36, 8.48, 22.46], [2.64, 3.76, 22.45], [4.0, 6.12, 35.8], [5.34, 5.32, 33.64], [4.0, 6.12, 31.37], [5.34, 5.32, 29.12], [4.02, 6.13, 26.84], [0.04, 5.31, 24.73], [2.66, 8.48, 35.8], [4.0, 7.69, 33.64], [2.66, 8.48, 31.37], [4.0, 7.68, 29.15], [2.66, 8.48, 26.88], [3.94, 7.67, 24.58], [1.32, 6.12, 35.8], [2.66, 5.32, 33.64], [1.32, 6.12, 31.37], [2.67, 5.32, 29.13], [1.34, 6.11, 26.89], [2.7, 5.3, 24.67], [5.34, 8.48, 35.8], [1.31, 7.69, 33.64], [5.34, 8.48, 31.37], [1.31, 7.69, 29.12], [5.32, 8.48, 26.88], [1.31, 7.71, 24.75], [4.0, 1.39, 35.8], [5.34, 0.59, 33.64], [4.0, 1.39, 31.37], [5.33, 0.59, 29.13], [3.98, 1.4, 26.83], [5.3, 0.57, 24.67], [2.66, 3.75, 35.8], [4.0, 2.96, 33.64], [2.66, 3.75, 31.37], [4.0, 2.95, 29.15], [2.68, 3.75, 26.87], [4.06, 2.95, 24.58], [1.32, 1.39, 35.8], [2.66, 0.59, 33.64], [1.32, 1.39, 31.37], [2.66, 0.59, 29.12], [1.29, 1.38, 26.89], [2.6, 0.58, 24.72], [5.34, 3.75, 35.8], [1.31, 2.96, 33.64], [5.34, 3.75, 31.37], [1.32, 2.96, 29.12], [5.34, 3.75, 26.88], [1.32, 2.98, 24.74]], "relaxed_positions_A": [[2.52, 0.63, 7.71], [0.16, 5.34, 7.7], [4.1, 7.28, 7.4], [3.96, 2.56, 7.4], [1.85, 3.12, 8.6], [0.84, 7.84, 8.6], [2.71, 5.78, 8.82], [5.34, 1.05, 8.82], [3.53, 8.4, 9.5], [4.52, 3.67, 9.51], [1.28, 4.6, 10.45], [1.4, 9.32, 10.45], [3.18, 1.56, 10.59], [4.86, 6.3, 10.59], [0.58, 2.26, 11.59], [2.1, 6.99, 11.59], [4.84, 8.91, 11.94], [3.21, 4.18, 11.94], [2.25, 0.12, 12.86], [0.43, 4.85, 12.86], [4.14, 6.69, 12.97], [3.91, 1.96, 12.97], [1.84, 2.7, 14.09], [0.84, 7.43, 14.09], [2.68, 5.44, 14.5], [0.0, 0.72, 14.5], [3.52, 8.18, 14.9], [4.52, 3.46, 14.9], [1.22, 4.2, 16.02], [1.46, 8.93, 16.02], [3.11, 1.31, 16.13], [4.93, 6.04, 16.13], [0.53, 1.96, 17.1], [2.15, 6.69, 17.1], [4.83, 8.57, 17.45], [3.21, 3.84, 17.45], [2.21, 9.23, 18.42], [0.47, 4.5, 18.43], [4.21, 6.41, 18.48], [3.83, 1.69, 18.48], [1.84, 2.37, 19.82], [0.84, 7.1, 19.81], [2.83, 5.07, 19.96], [5.21, 0.34, 19.96], [3.52, 7.71, 20.47], [4.53, 2.98, 20.48], [0.68, 4.75, 21.05], [1.99, 9.46, 21.05], [3.67, 1.23, 22.46], [4.35, 5.95, 22.46], [0.91, 1.77, 22.5], [1.75, 6.52, 22.5], [5.34, 8.54, 22.47], [2.67, 3.81, 22.47], [4.0, 6.2, 35.83], [5.34, 5.41, 33.67], [4.0, 6.2, 31.4], [5.34, 5.38, 29.17], [4.02, 6.19, 26.84], [0.05, 5.38, 24.78], [2.66, 8.57, 35.83], [4.0, 7.77, 33.67], [2.66, 8.57, 31.4], [4.0, 7.74, 29.21], [2.67, 8.54, 26.9], [3.94, 7.74, 24.6], [1.32, 6.2, 35.83], [2.66, 5.41, 33.67], [1.32, 6.2, 31.4], [2.67, 5.38, 29.2], [1.35, 6.17, 26.92], [2.71, 5.36, 24.7], [5.34, 8.57, 35.83], [1.32, 7.77, 33.67], [5.34, 8.57, 31.4], [1.32, 7.75, 29.18], [5.32, 8.53, 26.87], [1.32, 7.78, 24.78], [4.0, 1.48, 35.83], [5.34, 0.68, 33.67], [4.0, 1.47, 31.4], [5.34, 0.65, 29.2], [3.98, 1.46, 26.84], [5.3, 0.63, 24.7], [2.66, 3.84, 35.83], [4.0, 3.04, 33.67], [2.66, 3.84, 31.4], [4.0, 3.01, 29.21], [2.68, 3.8, 26.87], [4.06, 3.01, 24.6], [1.32, 1.48, 35.83], [2.66, 0.68, 33.67], [1.32, 1.47, 31.4], [2.67, 0.65, 29.17], [1.29, 1.44, 26.92], [2.59, 0.65, 24.78], [5.34, 3.84, 35.83], [1.32, 3.04, 33.67], [5.34, 3.84, 31.4], [1.32, 3.02, 29.18], [5.34, 3.81, 26.9], [1.32, 3.05, 24.77]], "largest_force_eV_per_A": 0.048}, "notes_on_the_results": {"warnings": ["Alone, the slab of Pd₇Se₂ has rearranged, moving an atom of Se by 1.5 Å. Its bare levels are that slab's, and the work is measured against it."]}, "run_times": ["structure search with the learned potential PET-MAD and D3 (102 atoms): 271 s on 16 vCPUs (AMD EPYC).", "r²SCAN+rVV10 relaxation of a slab in our DFT code, 7 runs (48 to 102 atoms): 48 to 661 s each on 16 vCPUs (AMD EPYC, Intel Xeon).", "r²SCAN+rVV10 single point of a slab in our DFT code, 7 runs (48 to 102 atoms): 33 to 652 s each on 16 vCPUs (AMD EPYC, Intel Xeon)."]}